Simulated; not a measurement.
{"formula": "HfZrO4", "space_group": "P2_1", "property": "a dopant's or impurity's charge states, levels and formation energy", "of": {"defect": "Li on Zr's site"}, "series": ["Guests on Zr's site in HfZrO4 (P2_1)", "Li on Zr's site in different crystals"], "results": {"r²SCAN": {"method": {"name": "r²SCAN supercell at one k-point, searched from several starting structures in PBEsol, corrected for its size, and set against HSE06's band edges, with the energies of the states that are stable or nearly so from a larger supercell of 192 atoms", "program": "VASP 6.6.1 for the supercells and the alignment of the band edges, and our DFT code for the host's permittivities, gap in HSE06 and competing phases, with our own scripts for the search, the relaxations and the size correction", "known_error": "As it's run here, against 16 measured levels of s and p elements on a site (12 in Si or Ge), this method was 0.09 eV off on average, or 7% of the gap (34% at worst), where guessing mid-gap is 31% off. That passed our mark. It gave no value for 2 more. The tests of the method as it's run here weren't blind: the calculation, and our rules for which values count, were refined after results on those cases had been seen, though nothing was fitted to them. Formation energies were checked only for 8 interstitial 3d metals in Si, and were 0.43 eV (16%) from measured ones on average, and mostly too low.", "formation_energies": "They are VASP's, all raised by 0.06 eV, which is our DFT code's difference from it on single points at a charge of −3, each with its own elements. That is because VASP's PAW files here are lighter. At a charge of +2 the shifted energy still lies about 0.16 eV above our DFT code's."}, "values": {"host_band_gap_in_HSE06_eV": 5.71, "stable_charges": [2, 1, -1, -3], "further_charges_may_be_stable": true, "transition_levels": [{"charges": "+2/+1", "above_valence_band_eV": 0.81, "below_conduction_band_eV": 4.89}, {"charges": "+1/-1", "above_valence_band_eV": 1.19, "below_conduction_band_eV": 4.51}, {"charges": "-1/-3", "above_valence_band_eV": 1.57, "below_conduction_band_eV": 4.14}], "formation_energy_with_fermi_level_at_valence_band_top_eV": {"+2": 2.55, "+1": 3.36, "0": 4.55, "-1": 5.75, "-2": 7.54, "-3": 8.88}, "formation_energy_with_fermi_level_in_mid_gap_eV": 0.33, "growth_for_these_energies": {"favours_the_defect": "most", "chemical_potentials_from_elements_at_0_K_eV": {"Li": -2.77, "Zr": -9.04}, "in_equilibrium_with": ["the phases into which the crystal would decompose, in its place", "O₂ gas at 1000 K and 1 bar", "solid Li₂HfO₃ from the Materials Project", "solid ZrO₂ from the Materials Project", "solid HfO₂ from the Materials Project"]}, "unpaired_electrons": {"+2": 1, "+1": 0, "-1": 0, "-3": 0}, "capture_of_a_carrier": {"charge_before": -1, "captures": "electron", "zero_phonon_line_eV": 3.91, "relaxation_energy_eV": null, "mean_phonon_energy_meV": null, "huang_rhys_factor": null, "classical_barrier_to_nonradiative_capture_eV": null, "emission_peak_if_radiative_eV": null, "emission_width_at_300_K_eV": null}}, "bader_charges": {"method": "Bader's partition of r²SCAN's density in our DFT code, on VASP's structures and spins, in units of e. They are usually much smaller than formal charges.", "by_the_cell's_charge": {"+2": {"guest": 0.9, "atom_that_it_replaces": 2.69, "nearest_neighbours": [{"element": "O", "count": 5, "mean_charge": -1.16, "in_the_perfect_crystal": -1.36}]}, "+1": {"guest": 0.91, "atom_that_it_replaces": 2.69, "nearest_neighbours": [{"element": "O", "count": 5, "mean_charge": -1.23, "in_the_perfect_crystal": -1.36}]}, "−1": {"guest": 0.91, "atom_that_it_replaces": 2.69, "nearest_neighbours": [{"element": "O", "count": 5, "mean_charge": -1.22, "in_the_perfect_crystal": -1.36}]}, "−3": {"guest": 0.92, "atom_that_it_replaces": 2.69, "nearest_neighbours": [{"element": "O", "count": 5, "mean_charge": -1.34, "in_the_perfect_crystal": -1.35}]}}}, "second_code": {"method": "Our DFT code repeated the stable states in r²SCAN as single points on VASP's structures and spins, with its own PAW files and its own energies of the elements. It then searched each for a lower electronic state, with the spin free and the atoms held. The structures, the band edges, any change in a larger supercell and any hydrogen-like estimate are taken from the first calculation, so those aren't checked.", "levels_above_valence_band": {"(+2/+1)": {"VASP_eV": 0.81, "dft_eV": 0.89, "difference_as_percent_of_the_gap": 1.3}, "(+1/−1)": {"VASP_eV": 1.19, "dft_eV": 1.21, "difference_as_percent_of_the_gap": 0.3}, "(−1/−3)": {"VASP_eV": 1.57, "dft_eV": 1.6, "difference_as_percent_of_the_gap": 0.5}}, "formation_energy_from_the_elements_in_mid_gap": {"VASP_eV": 6.55, "dft_eV": 6.6, "difference_as_percent": 0.9}, "search_by_charge": {"+2": "It found no state more than 0.05 eV lower.", "+1": "It found no state more than 0.05 eV lower.", "−1": "It found no state more than 0.05 eV lower.", "−3": "It found no state more than 0.05 eV lower."}}, "g0w0": {"method": "Our DFT code ran G₀W₀ from r²SCAN, without spin–orbit coupling, on the host's own cell, with a k-mesh of 3×3×3, and on the defect's closed shells, with the supercell's 96 sites and one k-point. A closed shell's quasiparticle gives the level with the atoms held, and our own code corrects that for the cell's size, taking its charge as a point. VASP's energy of the relaxation that follows is added where an electron leaves, and subtracted where one arrives. A level that takes several electrons at once is the mean of its steps. These levels weren't converged in the cell's size or checked against measurements, and a d or f level can depend strongly on the functional from which G₀W₀ starts.", "host's_gap_eV": 6.01, "levels": {"(+2/+1)": {"r²SCAN's_level_as_percent_of_HSE06's_gap": 14, "no_value_in_G₀W₀": "Some of the charge went to a band."}, "(+1/−1)": {"r²SCAN's_level_as_percent_of_HSE06's_gap": 21, "no_value_in_G₀W₀": "Some of the charge went to a band."}, "(−1/−3)": {"r²SCAN's_level_as_percent_of_HSE06's_gap": 28, "G₀W₀'s_level_above_its_valence_band_eV": 1.62, "as_percent_of_its_gap": 27, "steps": [{"from_charge": -1, "to_charge": -2, "G₀W₀'s_level_with_the_atoms_held_eV": 5.91, "r²SCAN's_relaxation_energy_eV": 3.71, "change_in_a_larger_supercell_eV": 0.03, "doubt": "With the atoms held in the first supercell, the carrier may be mixed with its band, so this relaxation energy isn't settled, and the level is less sure."}, {"from_charge": -3, "to_charge": -2, "G₀W₀'s_level_with_the_atoms_held_eV": 0.5, "r²SCAN's_relaxation_energy_eV": 0.52}]}}}}, "HSE06": {"method": {"name": "HSE06 supercell at one k-point, with the atoms relaxed from where r²SCAN left them after a search in PBEsol, and corrected for its size, with r²SCAN's changes of energy in a larger supercell of 192 atoms", "program": "Our DFT code, after the semilocal runs in VASP 6.6.1, with our own scripts for the search, the relaxations and the size correction", "known_error": "As it's run here, against 18 measured levels of s and p elements on a site (13 in Si or Ge), this method was 0.08 eV off on average, or 9% of the gap (36% at worst), and mostly too high, where guessing mid-gap is 32% off. That passed our mark. The tests of the method as it's run here weren't blind: the calculation, and our rules for which values count, were refined after results on those cases had been seen, though nothing was fitted to them."}, "values": {"host_band_gap_eV": 5.74, "stable_charges": [2, 1, -1, -3], "transition_levels": [{"charges": "+2/+1", "above_valence_band_eV": 0.9, "below_conduction_band_eV": 4.84}, {"charges": "+1/-1", "above_valence_band_eV": 1.34, "below_conduction_band_eV": 4.4}, {"charges": "-1/-3", "above_valence_band_eV": 1.7, "below_conduction_band_eV": 4.03}]}}, "DD-RSH-CAM": {"method": {"name": "DD-RSH-CAM supercell at one k-point, with the atoms relaxed from where r²SCAN left them after a search in PBEsol, and corrected for its size, with r²SCAN's changes of energy in a larger supercell of 192 atoms", "program": "Our DFT code, after the semilocal runs in VASP 6.6.1, with our own scripts for the search, the relaxations and the size correction", "known_error": "As it's run here, against 16 measured levels of s and p elements on a site (13 in Si or Ge), this method was 0.10 eV off on average, or 10% of the gap (42% at worst), and mostly too high, where guessing mid-gap is 31% off. That passed our mark. It gave no value for 2 more. The tests of the method as it's run here weren't blind: the calculation, and our rules for which values count, were refined after results on those cases had been seen, though nothing was fitted to them."}, "values": {"host_band_gap_eV": 6.72, "stable_charges": [2, 1, -1, -3], "transition_levels": [{"charges": "+2/+1", "above_valence_band_eV": 1.67, "below_conduction_band_eV": 5.05}, {"charges": "+1/-1", "above_valence_band_eV": 2.03, "below_conduction_band_eV": 4.69}, {"charges": "-1/-3", "above_valence_band_eV": 2.41, "below_conduction_band_eV": 4.32}]}}}, "agreement": "The functionals r²SCAN, HSE06 and DD-RSH-CAM agree that this defect can turn positive (a donor level) or negative (an acceptor level), and that it is stable at a charge of +2, +1, −1 and −3. A level counts here however deep it is, and needn't dope the crystal. Further charges may be stable in r²SCAN. Of the levels that can be compared, (+2/+1) differs most: r²SCAN, HSE06 and DD-RSH-CAM put it 14%, 16% and 25% of the way up their gaps, and differ by 11% of the gap. These results aren't independent: the hybrids start from r²SCAN's structures and spins, or from each other's, and try no other charge, and r²SCAN takes HSE06's band edges.", "formation_energy_from_the_elements_in_mid_gap": {"about": "The guest comes from its element at 0 K, and any atom that it replaces returns to its own, so no compound limits their chemical potentials. The Fermi level is in the middle of HSE06's gap, and each method has its own lowest charge there. The elements have r²SCAN's structures and magnetic orders in each method, but for weak moments and moves worth under 0.05 eV, and any change that r²SCAN found in a larger supercell is added in each, except as the notes on HSE06 say. Unless it's noted otherwise, the r²SCAN and rev-vdW-DF2 values are VASP's, shifted by our DFT code's difference from it on single points in r²SCAN. The HSE06 value comes from the same code and supercells as its levels, with no dispersion forces. The rev-vdW-DF2 value comes from single points in VASP on r²SCAN's structures and spins, at each charge within 0.5 eV of the lowest in r²SCAN. HSE06's and rev-vdW-DF2's formation energies haven't been checked against measurements. HSE06's value rests on elemental Zr, and a hybrid is poorly suited to a metal with partly filled d bands.", "r²SCAN": {"program": "VASP, shifted towards our DFT code", "charge": -3, "energy_eV": 6.6}, "HSE06": {"program": "our DFT code", "charge": -3, "energy_eV": 6.65, "by_charge_with_fermi_level_at_valence_band_top_eV": {"+2": 8.28, "+1": 9.17, "−1": 11.85, "−3": 15.25}}, "rev-vdW-DF2": {"program": "VASP, shifted towards our DFT code", "charge": -3, "energy_eV": 6.03}, "agreement": {"on_the_sign": "they agree", "spread_eV": 0.62, "spread_as_percent_of_the_mean_size": 10}}, "explaining_quantities": {"about": "These are for the first supercell, and the charges that came out stable, except those whose energy is only an estimate. Each functional relaxes from the last one's structure, and stops once it's predicted to gain under 8 meV more (16 in r²SCAN, after its first step), so distances may be a few hundredths of an Å off its own minimum, or still the last one's. One k-point can split bonds that should be equal, by as much as 6% for a soft centre in a narrow gap, and so a splitting of that size doesn't show a real distortion. A guest's move off its site may be false too. Orbitals are Kohn–Sham ones at the supercell's one k-point, which misses the band edges, and count from that functional's own valence-band top with no correction for the cell's charge, so they aren't transition levels. The nearest atoms needn't all be bonded.", "host_band_edges_on_r²SCAN's_structure_with_the_mean_potentials_aligned": {"r²SCAN": {"valence_band_top_eV": 0.0, "conduction_band_bottom_eV": 4.57}, "HSE06": {"valence_band_top_eV": -0.73, "conduction_band_bottom_eV": 4.98}}, "host_static_permittivity_in_r²SCAN_principal_values": [20.5, 24.6, 25.8], "r²SCAN": {"moments_and_shares": "within VASP's atomic spheres", "nearest_atoms_of_the_replaced_atom_Å": {"O": [2.04, 2.14, 2.14, 2.15, 2.17, 2.27, 2.27]}, "by_charge": {"+2": {"nearest_atoms_Å": {"O": [1.92, 2.03, 2.04, 2.07, 2.08, 2.36, 2.91]}, "guest_off_its_site_Å": 0.59, "largest_move_of_a_host_atom_Å": 1.14, "the_cell's_moment_μB": 1, "moment_on_the_guest_μB": 0.0, "highest_filled_orbital": {"eV": -0.04, "percent_on_the_guest": 0}, "lowest_empty_orbital": {"eV": 0.51, "percent_on_the_guest": 1}}, "+1": {"nearest_atoms_Å": {"O": [1.95, 1.98, 2.1, 2.11, 2.12, 2.48, 3.05]}, "guest_off_its_site_Å": 0.47, "largest_move_of_a_host_atom_Å": 1.15, "the_cell's_moment_μB": 0, "highest_filled_orbital": {"eV": 0.06, "percent_on_the_guest": 1}, "lowest_empty_orbital": {"eV": 3.4, "percent_on_the_guest": 0}}, "-1": {"nearest_atoms_Å": {"O": [1.94, 1.95, 2.06, 2.33, 2.37, 2.41, 2.48]}, "guest_off_its_site_Å": 0.33, "largest_move_of_a_host_atom_Å": 0.99, "the_cell's_moment_μB": 0, "highest_filled_orbital": {"eV": 0.07, "percent_on_the_guest": 0}, "lowest_empty_orbital": {"eV": 4.05, "percent_on_the_guest": 0}}, "-3": {"no_atom_moved_in_this_functional": true, "nearest_atoms_Å": {"O": [2.01, 2.08, 2.13, 2.36, 2.38, 2.63, 2.65]}, "guest_off_its_site_Å": 0.31, "largest_move_of_a_host_atom_Å": 0.21, "the_cell's_moment_μB": 0, "highest_filled_orbital": {"eV": 0.1, "percent_on_the_guest": 0}, "lowest_empty_orbital": {"eV": 4.62, "percent_on_the_guest": 0}}}}, "HSE06": {"moments_and_shares": "Hirshfeld's and Voronoi's, in our DFT code", "nearest_atoms_of_the_replaced_atom_Å": {"O": [2.04, 2.13, 2.14, 2.15, 2.16, 2.25, 2.26]}, "by_charge": {"+2": {"nearest_atoms_Å": {"O": [1.91, 2.02, 2.06, 2.08, 2.09, 2.37, 2.89]}, "guest_off_its_site_Å": 0.64, "largest_move_of_a_host_atom_Å": 1.17, "the_cell's_moment_μB": 1, "moment_on_the_guest_μB": 0.01, "highest_filled_orbital": {"eV": -0.05, "percent_on_the_guest": 0}, "lowest_empty_orbital": {"eV": 2.19, "percent_on_the_guest": 2}}, "+1": {"nearest_atoms_Å": {"O": [1.95, 1.98, 2.09, 2.11, 2.13, 2.46], "Zr": [3.07]}, "guest_off_its_site_Å": 0.47, "largest_move_of_a_host_atom_Å": 1.17, "the_cell's_moment_μB": 0, "highest_filled_orbital": {"eV": 0.15, "percent_on_the_guest": 1}, "lowest_empty_orbital": {"eV": 5.34, "percent_on_the_guest": 0}}, "-1": {"nearest_atoms_Å": {"O": [1.94, 1.95, 2.05, 2.34, 2.36, 2.39, 2.49]}, "guest_off_its_site_Å": 0.33, "largest_move_of_a_host_atom_Å": 1.0, "the_cell's_moment_μB": 0, "highest_filled_orbital": {"eV": 0.09, "percent_on_the_guest": 1}, "lowest_empty_orbital": {"eV": 5.66, "percent_on_the_guest": 0}}, "-3": {"nearest_atoms_Å": {"O": [2.01, 2.07, 2.12, 2.34, 2.38, 2.63, 2.65]}, "guest_off_its_site_Å": 0.31, "largest_move_of_a_host_atom_Å": 0.21, "the_cell's_moment_μB": 0, "highest_filled_orbital": {"eV": 0.03, "percent_on_the_guest": 0}, "lowest_empty_orbital": {"eV": 5.8, "percent_on_the_guest": 0}}}}, "DD-RSH-CAM": {"moments_and_shares": "Hirshfeld's and Voronoi's, in our DFT code", "nearest_atoms_of_the_replaced_atom_Å": {"O": [2.03, 2.12, 2.12, 2.13, 2.16, 2.25, 2.29]}, "by_charge": {"+2": {"nearest_atoms_Å": {"O": [1.91, 2.01, 2.03, 2.04, 2.11, 2.45, 2.87]}, "guest_off_its_site_Å": 0.68, "largest_move_of_a_host_atom_Å": 1.2, "the_cell's_moment_μB": 1, "moment_on_the_guest_μB": 0.0, "highest_filled_orbital": {"eV": -0.04, "percent_on_the_guest": 0}, "lowest_empty_orbital": {"eV": 3.78, "percent_on_the_guest": 1}}, "+1": {"nearest_atoms_Å": {"O": [1.95, 1.98, 2.08, 2.14, 2.14, 2.5], "Zr": [3.07]}, "guest_off_its_site_Å": 0.48, "largest_move_of_a_host_atom_Å": 1.18, "the_cell's_moment_μB": 0, "highest_filled_orbital": {"eV": 0.05, "percent_on_the_guest": 0}, "lowest_empty_orbital": {"eV": 6.43, "percent_on_the_guest": 0}}, "-1": {"nearest_atoms_Å": {"O": [1.95, 1.95, 2.06, 2.33, 2.35, 2.43, 2.54]}, "guest_off_its_site_Å": 0.33, "largest_move_of_a_host_atom_Å": 1.05, "the_cell's_moment_μB": 0, "highest_filled_orbital": {"eV": 0.07, "percent_on_the_guest": 0}, "lowest_empty_orbital": {"eV": 6.75, "percent_on_the_guest": 0}}, "-3": {"nearest_atoms_Å": {"O": [2.02, 2.05, 2.13, 2.36, 2.4, 2.64, 2.7]}, "guest_off_its_site_Å": 0.32, "largest_move_of_a_host_atom_Å": 0.23, "the_cell's_moment_μB": 0, "highest_filled_orbital": {"eV": 0.07, "percent_on_the_guest": 0}, "lowest_empty_orbital": {"eV": 6.82, "percent_on_the_guest": 0}}}}}, "structure": {"host": {"relaxed_in": "r²SCAN", "relaxed_by": "our DFT code", "cell": {"a": 5.051, "b": 5.078, "c": 5.266, "beta": 90.03}, "sites": [["Hf", "2a", 0.2324, 0, 0.032], ["Zr", "2a", 0.234, 0.501, 0.4687], ["O", "2a", 0.0368, 0.2497, 0.7328], ["O", "2a", 0.0386, 0.7501, 0.7708], ["O", "2a", 0.428, 0.1385, 0.3663], ["O", "2a", 0.4337, 0.6431, 0.1328]], "starting_structure": "an ordered model of a disordered alloy, made by putting other elements into a structure from the Materials Project or the Crystallography Open Database and relaxing it with the learned potential PET-OMat"}, "defect_in_r²SCAN": {"supercell_vectors_Å": [[-0.005, 0.0, 10.532], [10.099, 0.0, 5.265], [-0.002, 10.155, 5.266]], "the_16_nearest_atoms_from_the_guest_by_charge_Å": {"+2": [["O", -0.46, -1.31, 1.33], ["O", -0.74, -1.28, -1.4], ["O", 1.92, 0.65, -0.26], ["O", -0.88, 1.34, -1.31], ["O", -0.48, 1.32, 1.53], ["O", 1.62, 0.66, -1.59], ["O", -2.74, 0.66, 0.73], ["Zr", -1.73, 2.49, 0.21], ["Hf", -1.76, -0.03, 2.49], ["Zr", -1.72, -2.52, 0.2], ["Hf", -1.75, 0.0, -2.73], ["O", 2.22, -1.78, 1.78], ["O", 1.62, -2.98, -0.92], ["Hf", 0.45, 2.59, -2.42], ["Hf", 0.39, -2.48, -2.57], ["O", 1.55, 3.3, -0.72]], "+1": [["O", 1.81, 0.71, -0.21], ["O", -0.58, -1.36, 1.32], ["O", -1.03, 1.28, -1.31], ["O", -0.65, 1.28, 1.55], ["O", -0.86, -1.33, -1.41], ["O", 1.63, 0.8, -1.7], ["O", -2.89, 0.61, 0.72], ["Zr", -1.86, 2.44, 0.2], ["Hf", -1.88, -0.08, 2.48], ["Zr", -1.84, -2.56, 0.19], ["O", 2.09, -1.83, 1.77], ["Hf", -1.88, -0.05, -2.72], ["Hf", 0.35, 2.5, -2.39], ["O", 1.48, -3.04, -0.92], ["Hf", 0.26, -2.53, -2.58], ["O", 1.49, 0.67, 3.26]], "-1": [["O", 1.64, 1.03, -0.09], ["O", -0.79, -1.04, 1.45], ["O", -1.17, -1.08, -1.31], ["O", -1.22, 1.58, -1.21], ["O", 1.19, -1.96, -0.56], ["O", 1.44, 1.1, -1.58], ["O", -0.88, 1.6, 1.68], ["Zr", -2.06, -2.25, 0.3], ["O", 1.91, -1.53, 2.04], ["Hf", 0.22, -2.31, -2.28], ["Hf", -2.08, 0.23, 2.59], ["O", -3.1, 0.91, 0.83], ["Hf", -2.07, 0.24, -2.61], ["Zr", -2.07, 2.73, 0.3], ["Hf", 0.14, 2.83, -2.28], ["Hf", 0.19, -2.24, 2.9]], "-3": [["O", 1.56, 0.94, 0.85], ["O", 0.81, -1.82, -0.62], ["O", -1.2, -1.05, 1.42], ["O", 0.94, 1.11, -1.86], ["O", -1.63, -1.09, -1.35], ["O", -1.68, 1.59, -1.25], ["O", -1.32, 1.61, 1.64], ["O", 1.51, -1.61, 2.06], ["Hf", -0.21, -2.29, -2.31], ["Zr", -2.49, -2.24, 0.27], ["Zr", 2.49, -2.32, 0.27], ["Hf", 2.48, 0.23, 2.52], ["Hf", -0.19, 2.73, -2.3], ["Hf", -2.52, 0.23, 2.55], ["Zr", 2.41, 2.66, 0.26], ["Hf", -2.49, 0.25, -2.64]]}}}, "notes": {"on all the methods": ["Charges from +3 to −3 were calculated, in a supercell of 96 atoms whose images lie 10.5 Å apart. There, at one mean-value k-point, away from Γ, VASP relaxed 172 defect structures with PBEsol, and then, with r²SCAN, the best at each charge that the defect held. A relaxation stops, often at its first step in the second functional, once it is predicted to gain under 4 meV more in the first or 8 meV in the second (16 after its first step), and that gain is counted. One that runs out of steps may have up to 50 meV left. The size correction (after Kumagai and Oba) uses a static permittivity of 20 to 26 by axis. Of the structures in PBEsol, 72 began from random distortions, at charges of +2, +1, 0, −1, −2 and −3, and 31 of these came to no usable end. Where PBEsol left other forms near the best there, the lowest few were relaxed in r²SCAN too. Next, three in PBEsol began from the best structure of a nearby charge. Last, at +2, 16 in PBEsol began with two of the host's O atoms joined, which led to a lower state at a charge of +2 and +1. That stage, with its finds carried to nearby charges, lowered the first supercell's own state by 1.44 eV at +2 and 0.52 eV at +1. Since the first supercell's size can decide between close structures, one more of them, at a charge of −3, was relaxed in r²SCAN in a larger one too. No clearly lower state came of that.", "This Li has no valence electron left to give once the defect's charge is −3, so at −1 and +1 the further holes are on the host's atoms.", "Only the nearest neighbours are listed, so longer bonds may be left out.", "Every value leaves out spin–orbit coupling, which in r²SCAN narrows the host's gap by 0.03 eV (1%).", "The host was relaxed with its symmetry kept. On a coarser k-mesh that both codes took, VASP's gap with the supercell's PAW files differs from our DFT code's in HSE06 by −0.027 eV (−0.5%), and in DD-RSH-CAM by −0.045 eV (−0.7%). The conduction-band bottom is set by our DFT code's gap, so depths below it from VASP's cells would change by as much against VASP's own.", "DD-RSH-CAM's share of exact exchange comes from the electronic permittivity in r²SCAN, and wasn't made self-consistent. Fitted to the screening in the random-phase approximation on r²SCAN's bands, its inverse range is 1.51 Å⁻¹.", "The search can still miss a lower structure. In 91 settled defects of a random sample, twelve further random starting structures at each charge that they held lowered the least energy at some Fermi level by over 0.1 eV in 11, in r²SCAN's first supercell. The median of those falls was 0.4 eV (17% of the gap), and the largest 1.9 eV. Counting unstable charges too, 27 of 424 states fell by over 0.1 eV. This record's values include no such further random structures.", "To scale any error here, 0.1 eV is 1.8% of this crystal's gap in HSE06. The tests and other runs of ours that the methods' notes cite mostly used earlier builds of the programs."], "on r²SCAN": ["Aligned by the mean electrostatic potential, HSE06's valence-band top lies 0.73 eV below r²SCAN's, and its conduction-band bottom 0.41 eV above r²SCAN's, whose gap is 4.57 eV with the supercell's settings. Unless it is said below, a deep level stays put while those edges move, so its depth changes by that edge's shift.", "With r²SCAN, VASP also relaxed the states that are stable or nearly so in a larger supercell, of 192 atoms whose images lie 14.3 Å apart, and corrected them likewise. That changed their energies by +0.07 eV at +2, +0.06 eV at +1, −0.20 eV at 0, +0.02 eV at −1, +0.05 eV at −2 and +0.05 eV at −3. The results include those changes, while the structures and the relaxation that follows a capture are the first cell's. Any other charge takes the change of the nearest one that was repeated. Counting from the valence-band top, the first cell alone gave (+2/+1) at 0.82 eV; (+1/−1) at 1.21 eV; (−1/−3) at 1.56 eV. For the charge 0 the larger cell seems to have fallen into a lower form. Relaxed again in r²SCAN from DD-RSH-CAM's structure, the first cell reaches a like one, 0.22 eV below its earlier state. So at that charge r²SCAN's structure, orbitals and any capture are that form's, as are any single points on it, while its energy is still the larger cell's.", "The level (+1/−1) takes more than one electron at once, but there the charge 0 lies 0.00 eV higher, so near that a negative U isn't shown. The level (−1/−3) takes more than one electron at once (negative U), and there the charge −2 lies 0.22 eV higher.", "At a charge of −3, it has 5 O at 2.01 to 2.38 Å, where Zr had 7 O at 2.04 to 2.26 Å (of which 2 O are now 2.64 Å away), and lies 0.3 Å off the site. At a charge of −1, it has 5 O at 1.94 to 2.37 Å, where Zr had 7 O at 2.04 to 2.26 Å (of which 2 O are now 2.41 to 2.48 Å away), and lies 0.3 Å off the site, and one O atom has moved 1.0 Å off its site, and two O have formed a bond of 1.51 Å. At a charge of +1, it has 5 O at 1.95 to 2.12 Å, where Zr had 7 O at 2.04 to 2.26 Å (of which 2 O are now 2.48 to 3.50 Å away), and lies 0.5 Å off the site, and 2 O atoms have moved 1.0 to 1.1 Å off their sites, and two O have formed a bond of 1.50 Å. At a charge of +2, with one unpaired electron and 81% of the atoms' spin on two O, it has 5 O at 1.92 to 2.08 Å, where Zr had 7 O at 2.04 to 2.26 Å (of which 2 O are now 2.36 to 3.51 Å away), and lies 0.6 Å off the site, and 2 O atoms have moved 1.1 Å off their sites, and two O have formed a bond of 1.36 Å.", "These energies put the crystal 19 meV per atom above its competing phases of other formulas, which is within the functional's error, so it is taken as level with them, which narrows the chemical potentials' range or fixes them.", "At a charge of −1 the defect can capture an electron from the conduction-band bottom, which frees 3.91 eV. The atoms then move, by 5.7 amu^½ Å in mass-weighted distance. Any error in HSE06's gap passes into these energies. This capture is at the level (−1/−2), 1.79 eV above the valence-band top and 3.91 eV below the conduction-band bottom. That isn't among the levels above, since the state at a charge of −2 misses being stable by 0.22 eV where it comes nearest. In that state, with one unpaired electron and 64% of the atoms' spin on one O, it has 5 O at 2.02 to 2.32 Å, where Zr had 7 O at 2.04 to 2.26 Å (of which 2 O are now 2.52 to 2.61 Å away). With the atoms held, the captured electron's level lies near its band as the supercell's own run has that, which needn't be at the edge from which these energies count. So it may be mixed with that band's states, which would weaken the forces, and the relaxation energy, the phonons' energy, the Huang–Rhys factor, the barrier and any emission aren't settled. The electron is taken from its band's edge, though by this method it first traps itself in this crystal, by 0.38 eV, which would lower the zero-phonon line by as much. In our tests of an earlier version of this method in GaN, emission peaks were 0.15 to 0.9 eV too low, or 4 to 26% of its gap.", "O₂ is taken as no richer than at 1000 K and 1 bar, and all else is at 0 K. With the Fermi level less than 2.74 eV below the conduction-band bottom its energy is below zero, so it would form until it had pushed the Fermi level back.", "HSE06 often makes so wide a gap too narrow, by a few tenths of an eV or, in the widest, by over 2 eV, so levels may lie further from one edge or both than is given, and one just inside the true gap may be missed. The edges' error also passes into the formation energies of charged states, and of those with a shallow or localised carrier.", "The chemical potentials rest on energies at 0 K in r²SCAN, by our DFT code, of the elements, the host and any competing phases, each relaxed within its symmetry and searched for lower magnetic states in small cells. Those phases were picked from lists of known and predicted crystals by earlier calculations and learned potentials' estimates, so one may have been missed. Unmeasured cells that seem to be only the host with a little of the guest weren't counted.", "The potentials depend on a compound of which our lists have no measured structure. If it isn't really so stable, the defect would usually cost less.", "Between the charges +2 and +1 this Li's Bader charge changes by only 0.01 e, so the carriers that make that difference probably lie mostly on the host's atoms.", "Between the charges +1 and −1 this Li's Bader charge changes by only 0.01 e, so the carriers that make that difference probably lie mostly on the host's atoms.", "Between the charges −1 and −3 this Li's Bader charge changes by only 0.01 e, so the carriers that make that difference probably lie mostly on the host's atoms."], "on HSE06": ["Our DFT code then relaxed the perfect cell and six of the defect's structures in HSE06, on the same lattice. The perfect cell's atoms moved by up to 0.02 Å, which gained 0.13 eV, and the defect's structures were given the same moves beforehand. The valence-band top and the gap of 5.74 eV are HSE06's by our DFT code for the crystal's own cell, whose atoms were relaxed likewise, but on a k-mesh and with its symmetry kept. That widened the gap by 0.03 eV.", "At each structure's end our DFT code searched for a lower electronic state, with the net spin free. The atoms were held in that search, so it can miss a state that is lower only once they have moved. For the states that count it found none more than 0.03 eV lower.", "With r²SCAN, VASP also relaxed the states that are stable or nearly so in a larger supercell, of 192 atoms whose images lie 14.3 Å apart, and corrected them likewise. That changed their energies by +0.07 eV at +2, +0.06 eV at +1, −0.20 eV at 0, +0.02 eV at −1, +0.05 eV at −2 and +0.05 eV at −3. HSE06 wasn't run in that cell, and its energies at those charges are given the same changes. Any other charge takes the change of the nearest one that was repeated. An exception is a charge of 0, where HSE06's energy is changed by +0.01 eV instead. There the larger cell seems to have fallen into a lower form that HSE06's cell already has, and whose gain would otherwise count twice. Relaxed in r²SCAN from HSE06's structure, and corrected likewise, the first cell too ends below its earlier energy, by at least the part that is left out.", "As the Fermi level rises through the gap, the defect's charge goes from +2 to +1, then −1, then −3. (+2/+1) lies 0.90 eV above the valence-band top and 4.84 eV below the conduction-band bottom. (+1/−1) lies 1.34 eV above the valence-band top and 4.40 eV below the conduction-band bottom. It takes more than one electron at once (negative U), and there the charge 0 lies 0.20 eV higher. (−1/−3) lies 1.70 eV above the valence-band top and 4.03 eV below the conduction-band bottom. It takes more than one electron at once (negative U), and there the charge −2 lies 0.42 eV higher.", "Counting from the valence-band top, the study from r²SCAN's energies, in HSE06's gap of 5.71 eV on r²SCAN's structure, has (+2/+1) at 0.81 eV; (+1/−1) at 1.19 eV; (−1/−3) at 1.57 eV.", "At a charge of −3, it has 5 O at 2.01 to 2.38 Å, where Zr had 7 O at 2.03 to 2.26 Å (of which 2 O are now 2.64 Å away), and lies 0.3 Å off the site. At a charge of −1, it has 5 O at 1.94 to 2.36 Å, where Zr had 7 O at 2.03 to 2.26 Å (of which 2 O are now 2.39 to 2.49 Å away), and lies 0.3 Å off the site, and one O atom has moved 1.0 Å off its site, and two O have formed a bond of 1.47 Å. At a charge of +1, it has 5 O at 1.95 to 2.13 Å, where Zr had 7 O at 2.03 to 2.26 Å (of which 2 O are now 2.46 to 3.53 Å away), and lies 0.5 Å off the site, and 2 O atoms have moved 1.0 to 1.2 Å off their sites, and two O have formed a bond of 1.44 Å. At a charge of +2, with one unpaired electron and 89% of the atoms' spin on two O, it has 5 O at 1.91 to 2.09 Å, where Zr had 7 O at 2.03 to 2.26 Å (of which 2 O are now 2.37 to 3.55 Å away), and lies 0.6 Å off the site, and 2 O atoms have moved 1.1 to 1.2 Å off their sites, and two O have formed a bond of 1.31 Å.", "The defect's own relaxation in HSE06 gained 0.09 eV at +2, 0.08 eV at +1, 0.52 eV at 0, 0.03 eV at −1, 0.05 eV at −2 and 0.01 eV at −3.", "The following capture's numbers are only for information, and aren't settled, since one of its two states isn't counted as stable. At a charge of −1 the defect can capture an electron from the conduction-band bottom, which frees 3.61 eV. The atoms then move, by 5.8 amu^½ Å in mass-weighted distance, and give 3.90 eV to phonons, which is more than that, so it gives off no light. Of that relaxation, 0.27 eV is the correction for the cell's size, mostly for the ions' polarisation beyond it. The motion and its forces are only those within the cell. By the forces that set off that motion, the phonons' mean energy is 37 meV, and so the Huang–Rhys factor is 107. The two states' parabolas cross 0.01 eV up, which is the classical barrier to capture without light. Any error in HSE06's gap passes into these energies. This capture is at the level (−1/−2), 2.12 eV above the valence-band top and 3.61 eV below the conduction-band bottom. That isn't among the levels above, since the state at a charge of −2 misses being stable by 0.42 eV where it comes nearest. In that state, with one unpaired electron and 81% of the atoms' spin on one O, it has 5 O at 2.04 to 2.32 Å, where Zr had 7 O at 2.03 to 2.26 Å (of which 2 O are now 2.52 to 2.63 Å away), and lies 0.3 Å off the site.", "HSE06 often makes so wide a gap too narrow, by a few tenths of an eV or, in the widest, by over 2 eV, so levels may lie further from one edge or both than is given, and one just inside the true gap may be missed.", "The search can miss holes that are trapped on separate anions, and the hybrid was given a further start for them only where its notes say so, on one choice of atoms. So a state with several holes may lie lower than any here, by some tenths of an eV or more, which would move or add levels on the valence band's side."], "on DD-RSH-CAM": ["Our DFT code then relaxed the perfect cell and six of the defect's structures in DD-RSH-CAM, on the same lattice. The perfect cell's atoms moved by up to 0.06 Å, which gained 0.25 eV, and the defect's structures were given the same moves beforehand. The valence-band top and the gap of 6.72 eV are DD-RSH-CAM's by our DFT code for the crystal's own cell, whose atoms were relaxed likewise, but on a k-mesh and with its symmetry kept. That widened the gap by 0.06 eV. DD-RSH-CAM's share of exact exchange falls from 100% at short range to 20% at long range, which is the inverse of the crystal's electronic permittivity, and is half way between at 0.3 Å. Where a band edge is made of d levels whose shell isn't full, DD-RSH-CAM's gap can be far too wide: by 1 to 3 eV in the monoxides from MnO to NiO (Liu et al., 2020, J. Phys.: Condens. Matter 32, 015502). In our tests it is 0.7 eV too wide in TiO₂, whose shell is empty, and in LiCoO₂, whose cobalt has no moment, it is 6.5 eV where HSE06 gives 4.2.", "At each structure's end our DFT code searched for a lower electronic state, with the net spin free. The atoms were held in that search, so it can miss a state that is lower only once they have moved. For the states that count it found none more than 0.03 eV lower.", "With r²SCAN, VASP also relaxed the states that are stable or nearly so in a larger supercell, of 192 atoms whose images lie 14.3 Å apart, and corrected them likewise. That changed their energies by +0.07 eV at +2, +0.06 eV at +1, −0.20 eV at 0, +0.02 eV at −1, +0.05 eV at −2 and +0.05 eV at −3. DD-RSH-CAM wasn't run in that cell, and its energies at those charges are given the same changes. Any other charge takes the change of the nearest one that was repeated. An exception is a charge of 0, where DD-RSH-CAM's energy is changed by +0.01 eV instead. There the larger cell seems to have fallen into a lower form that DD-RSH-CAM's cell already has, and whose gain would otherwise count twice. Relaxed in r²SCAN from DD-RSH-CAM's structure, and corrected likewise, the first cell too ends below its earlier energy, by at least the part that is left out.", "As the Fermi level rises through the gap, the defect's charge goes from +2 to +1, then −1, then −3. (+2/+1) lies 1.67 eV above the valence-band top and 5.05 eV below the conduction-band bottom. (+1/−1) lies 2.03 eV above the valence-band top and 4.69 eV below the conduction-band bottom. It takes more than one electron at once (negative U), and there the charge 0 lies 0.12 eV higher. (−1/−3) lies 2.41 eV above the valence-band top and 4.32 eV below the conduction-band bottom. It takes more than one electron at once (negative U), and there the charge −2 lies 0.23 eV higher.", "Counting from the valence-band top, the study from r²SCAN's energies, in HSE06's gap of 5.7 eV, has (+2/+1) at 0.81 eV; (+1/−1) at 1.19 eV; (−1/−3) at 1.57 eV. That puts (+2/+1) 4.89 eV, (+1/−1) 4.51 eV and (−1/−3) 4.14 eV below HSE06's conduction-band bottom.", "At a charge of −3, it has 5 O at 2.02 to 2.40 Å, where Zr had 7 O at 2.03 to 2.29 Å (of which 2 O are now 2.64 to 2.70 Å away), and lies 0.3 Å off the site. At a charge of −1, it has 5 O at 1.95 to 2.35 Å, where Zr had 7 O at 2.03 to 2.29 Å (of which 2 O are now 2.43 to 2.54 Å away), and lies 0.3 Å off the site, and one O atom has moved 1.1 Å off its site, and two O have formed a bond of 1.45 Å. At a charge of +1, it has 5 O at 1.95 to 2.14 Å, where Zr had 7 O at 2.03 to 2.29 Å (of which 2 O are now 2.50 to 3.52 Å away), and lies 0.5 Å off the site, and 2 O atoms have moved 1.1 to 1.2 Å off their sites, and two O have formed a bond of 1.44 Å. At a charge of +2, with one unpaired electron and 93% of the atoms' spin on two O, it has 5 O at 1.91 to 2.11 Å, where Zr had 7 O at 2.03 to 2.29 Å (of which 2 O are now 2.45 to 3.59 Å away), and lies 0.7 Å off the site, and 2 O atoms have moved 1.2 Å off their sites, and two O have formed a bond of 1.30 Å.", "The defect's own relaxation in DD-RSH-CAM gained 0.21 eV at +2, 0.12 eV at +1, 0.71 eV at 0, 0.07 eV at −1, 0.10 eV at −2 and 0.03 eV at −3.", "The following capture's numbers are only for information, and aren't settled, since one of its two states isn't counted as stable. At a charge of −1 the defect can capture an electron from the conduction-band bottom, which frees 4.08 eV. Its luminescence isn't settled, since a carrier has a wide orbital, which in so small a cell gains too much by exchange with itself, so these numbers are only for information. The atoms then move, by 5.9 amu^½ Å in mass-weighted distance, and give 4.20 eV to phonons, which is more than that, so it gives off no light. Of that relaxation, 0.26 eV is the correction for the cell's size, mostly for the ions' polarisation beyond it. The motion and its forces are only those within the cell. By the forces that set off that motion, the phonons' mean energy is 26 meV, and so the Huang–Rhys factor is 162. The two states' parabolas cross 0.00 eV up, which is the classical barrier to capture without light. Any error in DD-RSH-CAM's gap passes into these energies. This capture is at the level (−1/−2), 2.64 eV above the valence-band top and 4.08 eV below the conduction-band bottom. That isn't among the levels above, since the state at a charge of −2 misses being stable by 0.23 eV where it comes nearest. In that state, with one unpaired electron and 86% of the atoms' spin on one O, it has 5 O at 2.06 to 2.36 Å, where Zr had 7 O at 2.03 to 2.29 Å (of which 2 O are now 2.52 to 2.68 Å away), and lies 0.3 Å off the site.", "The search can miss holes that are trapped on separate anions, and the hybrid was given a further start for them only where its notes say so, on one choice of atoms. So a state with several holes may lie lower than any here, by some tenths of an eV or more, which would move or add levels on the valence band's side."]}, "run_times": ["HSE06 single point, with a search for lower states, in our DFT code, 2 runs (96 atoms): 864 to 1,170 s each on 8 vCPUs (AMD EPYC, Intel Xeon).", "HSE06 relaxation, with a search for lower states, in our DFT code, 7 runs (96 atoms): 781 to 7,491 s each on 8 vCPUs (AMD EPYC, Intel Xeon).", "HSE06 band edges of the host in our DFT code (12 atoms): 17 s on 16 vCPUs (AMD EPYC).", "HSE06 relaxation of the host's own cell in our DFT code (12 atoms): 60 s on 8 vCPUs (Intel Xeon).", "HSE06 band edges of the host in our DFT code (12 atoms): 54 s on 8 vCPUs (Intel Xeon).", "DD-RSH-CAM single point, with a search for lower states, in our DFT code, 2 runs (96 atoms): 2,741 to 2,853 s each on 8 vCPUs (Intel Xeon).", "DD-RSH-CAM relaxation, with a search for lower states, in our DFT code, 7 runs (96 atoms): 1,700 to 14,052 s each on 8 vCPUs (AMD EPYC, Intel Xeon).", "DD-RSH-CAM band edges of the host in our DFT code (12 atoms): 31 s on 16 vCPUs (AMD EPYC).", "DD-RSH-CAM relaxation of the host's own cell in our DFT code (12 atoms): 119 s on 8 vCPUs (AMD EPYC).", "DD-RSH-CAM band edges of the host in our DFT code (12 atoms): 67 s on 8 vCPUs (AMD EPYC).", "HSE06 single point of a reference in our DFT code, 2 runs (1 to 2 atoms): 10 to 41 s each on 8 vCPUs (AMD EPYC).", "r²SCAN single point, with a search for lower states, in our DFT code, 5 runs (96 atoms): 98 to 347 s each on 8 vCPUs (AMD EPYC, Intel Xeon).", "r²SCAN single point of a reference in our DFT code, 2 runs (1 to 2 atoms): 3 to 8 s each on 8 vCPUs (AMD EPYC).", "G₀W₀ of the host in our DFT code (12 atoms): 27 s on 16 vCPUs (AMD EPYC).", "G₀W₀ of a doped supercell in our DFT code, 3 runs (96 atoms): 95 to 418 s each on 16 vCPUs (AMD EPYC, Intel Xeon)."]}